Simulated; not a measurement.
{"formula": "C21H14BrNO", "space_group": "P-1", "property": "electric field gradients and quadrupole couplings", "method": {"name": "r²SCAN+rVV10", "program": "dft", "known_error": "In our tests on 74 crystals, 83 quadrupole couplings of various elements lay typically 10% from the measured ones, and within 25% four times in five, though small ones can be far off."}, "notes": ["The gradients are for atoms at rest. Vzz is the tensor's principal value of largest size. A coupling is the size of eQVzz/h, for the isotope's tabulated quadrupole moment Q (Stone, IAEA, INDC(NDS)-0833, 2021). A site's number counts its element's sites in the structure's order.", "Our tests had no ²H, and no ¹⁴N in a molecule. Where water or a CH₃, NH₃ or NH₄ group turns, a measured coupling is an average, and can be far smaller."], "caution": "The crystal's structure or ground state is in some doubt; see the notes after the results.", "structure": {"cell": {"a": 7.223, "b": 9.257, "c": 12.693, "alpha": 95.81, "beta": 98.66, "gamma": 112.07}, "sites": [["C", "2i", 0.0021, 0.3946, 0.2929], ["C", "2i", 0.0165, 0.1316, 0.3757], ["C", "2i", 0.0637, 0.8835, 0.733], ["C", "2i", 0.071, 0.7519, 0.7759], ["C", "2i", 0.0858, 0.4113, 0.4013], ["C", "2i", 0.0914, 0.2788, 0.4415], ["C", "2i", 0.1539, 0.7647, 0.8899], ["C", "2i", 0.204, 0.8885, 0.9711], ["C", "2i", 0.2172, 0.3564, 0.9281], ["C", "2i", 0.2466, 0.6132, 0.0122], ["C", "2i", 0.2619, 0.4704, 0.019], ["C", "2i", 0.2817, 0.8779, 0.079], ["C", "2i", 0.298, 0.7388, 0.0996], ["C", "2i", 0.318, 0.8183, 0.295], ["C", "2i", 0.349, 0.0121, 0.1679], ["C", "2i", 0.3769, 0.7224, 0.2119], ["C", "2i", 0.376, 0.985, 0.2754], ["C", "2i", 0.396, 0.1673, 0.1493], ["C", "2i", 0.4493, 0.112, 0.3601], ["C", "2i", 0.4715, 0.2932, 0.2351], ["C", "2i", 0.4976, 0.2656, 0.3407], ["H", "2i", 0.0082, 0.5037, 0.7385], ["H", "2i", 0.0222, 0.0293, 0.408], ["H", "2i", 0.1196, 0.9992, 0.7831], ["H", "2i", 0.1434, 0.5254, 0.4534], ["H", "2i", 0.1802, 0.9926, 0.9528], ["H", "2i", 0.1521, 0.7652, 0.289], ["H", "2i", 0.3175, 0.5986, 0.2219], ["H", "2i", 0.3142, 0.4452, 0.0964], ["H", "2i", 0.3807, 0.1904, 0.067], ["H", "2i", 0.3898, 0.8166, 0.3768], ["H", "2i", 0.4451, 0.6361, 0.5925], ["H", "2i", 0.4567, 0.2376, 0.7754], ["H", "2i", 0.4674, 0.0898, 0.4426], ["H", "2i", 0.4835, 0.5862, 0.78], ["O", "2i", 0.1786, 0.6317, 0.9107], ["N", "2i", 0.1814, 0.2597, 0.8528], ["Br", "2i", 0.2038, 0.2976, 0.5902]], "relaxed_in": "r²SCAN+rVV10", "starting_structure": "a measured one from the Crystallography Open Database"}, "values": {"sites": {"C1": {"Vzz_1e21_V_per_m2": 3.01, "asymmetry": 0.1}, "C2": {"Vzz_1e21_V_per_m2": 2.62, "asymmetry": 0.27}, "C3": {"Vzz_1e21_V_per_m2": 3.25, "asymmetry": 0.17}, "C4": {"Vzz_1e21_V_per_m2": 2.16, "asymmetry": 0.68}, "C5": {"Vzz_1e21_V_per_m2": 2.43, "asymmetry": 0.23}, "C6": {"Vzz_1e21_V_per_m2": -3.58, "asymmetry": 0.61}, "C7": {"Vzz_1e21_V_per_m2": -3.82, "asymmetry": 0.33}, "C8": {"Vzz_1e21_V_per_m2": 1.62, "asymmetry": 0.26}, "C9": {"Vzz_1e21_V_per_m2": -3.82, "asymmetry": 0.16}, "C10": {"Vzz_1e21_V_per_m2": -3.87, "asymmetry": 0.31}, "C11": {"Vzz_1e21_V_per_m2": 1.6, "asymmetry": 0.59}, "C12": {"Vzz_1e21_V_per_m2": 3.24, "asymmetry": 0.24}, "C13": {"Vzz_1e21_V_per_m2": 1.94, "asymmetry": 0.49}, "C14": {"Vzz_1e21_V_per_m2": -0.66, "asymmetry": 0.43}, "C15": {"Vzz_1e21_V_per_m2": 2.22, "asymmetry": 0.5}, "C16": {"Vzz_1e21_V_per_m2": 0.86, "asymmetry": 0.8}, "C17": {"Vzz_1e21_V_per_m2": 3.09, "asymmetry": 0.23}, "C18": {"Vzz_1e21_V_per_m2": 2.84, "asymmetry": 0.19}, "C19": {"Vzz_1e21_V_per_m2": 2.56, "asymmetry": 0.3}, "C20": {"Vzz_1e21_V_per_m2": 2.7, "asymmetry": 0.19}, "C21": {"Vzz_1e21_V_per_m2": 3.2, "asymmetry": 0.13}, "H1": {"Vzz_1e21_V_per_m2": 2.87, "asymmetry": 0.06, "isotope": "2H", "quadrupole_coupling_size_MHz": 0.199, "highest_NQR_line_MHz": 0.152}, "H2": {"Vzz_1e21_V_per_m2": 2.89, "asymmetry": 0.07, "isotope": "2H", "quadrupole_coupling_size_MHz": 0.199, "highest_NQR_line_MHz": 0.153}, "H3": {"Vzz_1e21_V_per_m2": 2.73, "asymmetry": 0.07, "isotope": "2H", "quadrupole_coupling_size_MHz": 0.189, "highest_NQR_line_MHz": 0.145}, "H4": {"Vzz_1e21_V_per_m2": 2.89, "asymmetry": 0.07, "isotope": "2H", "quadrupole_coupling_size_MHz": 0.199, "highest_NQR_line_MHz": 0.153}, "H5": {"Vzz_1e21_V_per_m2": 2.88, "asymmetry": 0.1, "isotope": "2H", "quadrupole_coupling_size_MHz": 0.199, "highest_NQR_line_MHz": 0.154}, "H6": {"Vzz_1e21_V_per_m2": 2.64, "asymmetry": 0.03, "isotope": "2H", "quadrupole_coupling_size_MHz": 0.182, "highest_NQR_line_MHz": 0.138}, "H7": {"Vzz_1e21_V_per_m2": 2.76, "asymmetry": 0.04, "isotope": "2H", "quadrupole_coupling_size_MHz": 0.19, "highest_NQR_line_MHz": 0.145}, "H8": {"Vzz_1e21_V_per_m2": 3.02, "asymmetry": 0.14, "isotope": "2H", "quadrupole_coupling_size_MHz": 0.209, "highest_NQR_line_MHz": 0.164}, "H9": {"Vzz_1e21_V_per_m2": 2.85, "asymmetry": 0.07, "isotope": "2H", "quadrupole_coupling_size_MHz": 0.197, "highest_NQR_line_MHz": 0.151}, "H10": {"Vzz_1e21_V_per_m2": 2.78, "asymmetry": 0.04, "isotope": "2H", "quadrupole_coupling_size_MHz": 0.192, "highest_NQR_line_MHz": 0.146}, "H11": {"Vzz_1e21_V_per_m2": 2.9, "asymmetry": 0.05, "isotope": "2H", "quadrupole_coupling_size_MHz": 0.2, "highest_NQR_line_MHz": 0.153}, "H12": {"Vzz_1e21_V_per_m2": 2.62, "asymmetry": 0.02, "isotope": "2H", "quadrupole_coupling_size_MHz": 0.181, "highest_NQR_line_MHz": 0.136}, "H13": {"Vzz_1e21_V_per_m2": 2.9, "asymmetry": 0.07, "isotope": "2H", "quadrupole_coupling_size_MHz": 0.201, "highest_NQR_line_MHz": 0.154}, "H14": {"Vzz_1e21_V_per_m2": 2.88, "asymmetry": 0.07, "isotope": "2H", "quadrupole_coupling_size_MHz": 0.199, "highest_NQR_line_MHz": 0.153}, "O": {"Vzz_1e21_V_per_m2": 16.0, "asymmetry": 0.13, "isotope": "17O", "quadrupole_coupling_size_MHz": 9.88, "highest_NQR_line_MHz": 2.95}, "N": {"Vzz_1e21_V_per_m2": -6.82, "asymmetry": 0.58, "isotope": "14N", "quadrupole_coupling_size_MHz": 3.37, "highest_NQR_line_MHz": 3.01}, "Br": {"Vzz_1e21_V_per_m2": 72.4, "asymmetry": 0.12, "Vzz_axis": "towards a neighbouring C", "isotope": "79Br", "quadrupole_coupling_size_MHz": 540, "highest_NQR_line_MHz": 271}}}, "ground_state": {"method": "r²SCAN+rVV10", "program": "dft", "energy_above_hull_meV_per_atom": 256, "magnetic_order": "none"}, "notes_on_the_results": {"notes": ["By Löwdin's projections, Br's p orbital along the axis of Vzz holds 1.20 electrons, and the two across it 1.94 each on average. These counts move charge from anions to cations, so they compare only between sites with like neighbours, and to about 0.03 electron. In our tests such counts followed large changes of a gradient, but not always those of about 10%.", "The remaining notes are on the crystal's structure and ground state.", "In our tests on crystals of molecules, so narrow a gap in r²SCAN+rVV10 was typically 25 to 40% narrower than HSE06's, which may itself be too narrow."]}, "run_times": {"this_property": ["r²SCAN+rVV10 single point with electric field gradients (76 atoms, 60 k-points): 50 s on 16 vCPUs (Intel Xeon).", "r²SCAN+rVV10 single point (76 atoms, 60 k-points): 96 s on 16 vCPUs (Intel Xeon).", "Together these used 39 vCPU-minutes."]}}